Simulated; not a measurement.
{"formula": "La2ScZrO", "space_group": "P4/mmm", "property": "plasma frequency and Fermi velocity", "method": {"name": "r²SCAN", "program": "The DFT code and BoltzTraP2 26.3.1", "known_error": "In our tests on 28 metals, its plasma frequencies missed the measured ones by 13% in the median and were mostly too high, most of all in the magnets Fe and FeSn, at 1.7 and 2.6 times the measured."}, "notes": ["BoltzTraP2 interpolated the bands from 236 irreducible k-points. The sums over the Fermi surface are at 300 K, without spin–orbit coupling. The plasma frequency is Drude's, unscreened. All electrons are taken to have one mean free path λ, which isn't calculated. Correlations that make electrons heavier are left out.", "These are the figures of the magnetic order that is given, and can change much with that order."], "caution": "The crystal's structure or ground state is in some doubt; see the notes after the results.", "values": {"plasma_frequency_eV": 2.98, "rms_fermi_velocity_1e5_m_per_s": 4.77, "resistivity_times_mean_free_path_1e-16_ohm_m2": 27.7, "lowest_plasma_frequency_eV": 2.93, "highest_plasma_frequency_eV": 3.09, "resistivity_times_mean_free_path_along_best_axis_1e-16_ohm_m2": 26.5, "resistivity_times_mean_free_path_along_worst_axis_1e-16_ohm_m2": 28.3}, "structure": {"cell": {"a": 5.333, "c": 4.192}, "sites": [["La", "2e", 0, 0.5, 0.5], ["Sc", "1a", 0, 0, 0], ["Zr", "1c", 0.5, 0.5, 0], ["O", "1b", 0, 0, 0.5]], "relaxed_in": "r²SCAN", "starting_structure": "a calculated one from the Alexandria database"}, "ground_state": {"method": "r²SCAN", "program": "dft", "energy_above_hull_meV_per_atom": 70, "magnetic_order": "antiferromagnetic"}, "notes_on_the_results": {"notes": ["The plasma frequency is 2.93 eV in the ab plane and 3.09 along c, with a root mean square of 2.98. On their own k-mesh, these sums have 0.36 states per eV and atom at the Fermi level.", "The resistivity times λ is 28.3 × 10⁻¹⁶ Ω m² in the ab plane and 26.5 along c, with a harmonic mean of 27.7.", "The remaining notes are on the crystal's structure and ground state.", "Only some starts reach its moments, and DFT often gives such a metal moments that the real one lacks, so this one's may not be real."]}, "run_times": {"this_property": ["r²SCAN single point with band energies, 5 runs (10 atoms, 384 k-points, spin-polarised): from 21 s (bands at 42 k-points) to 54 s (bands at 320 k-points) on 16 vCPUs (AMD EPYC), summing to 2.7 min.", "BoltzTraP2, band interpolation and Boltzmann transport, 3 runs (10 atoms): from 4 s (16 bands, 42 irreducible k-points) to 6 s (18 bands, 236 irreducible k-points) on 4 vCPUs (AMD EPYC), summing to 15 s.", "Together these used 44 vCPU-minutes."]}}